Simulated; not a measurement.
{"formula": "HfTe3", "space_group": "P2_1/m", "property": "phonon-limited electrical resistivity", "method": {"name": "Harmonic phonons and their coupling to the electrons by linear response in r²SCAN, without spin–orbit coupling, and then the Boltzmann equation, whose result our own script scales to the converged plasma energy", "program": "dft", "known_error": "In our tests it gave 0.35 to 1.6 times the measured resistivities of 37 compounds, and typically 0.85 times."}, "notes": ["The mesh of phonons stands for a supercell 11 Å wide. The electrons' smearing of 0.4 eV, with which the phonons were calculated, can hide a weak charge-density wave. For the sums over the Fermi surface, the phonons and their coupling were interpolated onto a much denser mesh.", "The resistivity that is given without an axis is the inverse of the conductivity's mean over directions, the mean free path is a mean too, and the plasma energy a root mean square.", "In our tests on 20 superconductors, λ in r²SCAN was typically 1.5 times the value inferred from experiment."], "caution": "Some of these results are doubtful; see the notes after them.", "structure": {"cell": {"a": 5.891, "b": 3.918, "c": 10.19, "beta": 98.04}, "sites": [["Hf", "2e", 0.2103, 0.25, 0.3334], ["Te", "2e", 0.0718, 0.25, 0.8291], ["Te", "2e", 0.5927, 0.25, 0.8346], ["Te", "2e", 0.7367, 0.25, 0.4487]], "relaxed_in": "r²SCAN+rVV10", "starting_structure": "a calculated one from the Materials Project"}, "values": {"resistivity_300K_microohm_cm": 120, "principal_resistivity_300K_microohm_cm": [59, 130, 2300], "directions_of_principal_resistivity": ["along a", "along b", "at 8° to c"], "resistivity_rise_300K_percent_per_K": 0.34, "resistivity_77K_microohm_cm": 25, "resistivity_of_8nm_wire_along_best_of_three_axes_300K_microohm_cm": 65, "current_weighted_mean_free_path_300K_nm": 3.4, "drude_lifetime_300K_fs": 4.8, "electronic_thermal_conductivity_by_wiedemann_franz_300K_W_per_m_K": 6.1, "plasma_energy_eV": 2.9, "principal_plasma_energy_eV": [0.63, 2.0, 4.6], "directions_of_principal_plasma_energy": ["at 8° to c", "along b", "along a"], "root_mean_square_fermi_speed_1e6_m_per_s": 0.53, "states_of_both_spins_at_fermi_level_per_eV_per_atom": 0.35, "electron_phonon_coupling_lambda": 0.77, "transport_electron_phonon_coupling": 0.92, "phonon_energy_below_which_half_of_the_transport_coupling_lies_meV": 11, "phonon_energy_below_which_half_of_the_resistivity_at_77K_lies_meV": 11}, "ground_state": {"method": "r²SCAN+rVV10", "program": "dft", "energy_above_hull_meV_per_atom": 13, "magnetic_order": "none"}, "notes_on_the_results": {"notes": ["A separate calculation in PBEsol, with spin–orbit coupling, gave 38 μΩ cm at 300 K, so either value may be well off.", "The values aren't for the structure given, but for the one to which it relaxes again in r²SCAN without dispersion forces, where its volume is 4.3% larger.", "The density of states is averaged over much less than 0.1 eV, and a mean over that range differs from it.", "In μΩ cm, the resistivity is 1207 times the transport coupling, λ_tr, over the square of the plasma energy in eV, times 0.98 for how fully 300 K excites the phonons, and times 0.93 for the rest: the current favours the states that scatter least, and the bands change within kT of the Fermi level. The rise with temperature and the value at 77 K are by Ziman's formula, which at 77 K lay 10 to 80% above the full Boltzmann equation in our tests.", "The wire is a square one along a, the best of three directions at right angles, whose walls scatter every electron diffusely. Wires in other directions may differ: in our two tests on cubic metals, they gave up to 7% more in NiAl, and about twice as much in ReO₃.", "The mean free path isn't scaled to the converged plasma energy, and its convergence with the mesh for the Fermi surface wasn't checked. With an eighth of the points on the mesh for the Fermi surface, the resistivity comes out 6% lower, and changes by up to 8% along single directions, and the wire's differs by 7%. That is usually mostly the coarser mesh's own error, and no error bar. The full mesh's density of states is within 3% of the converged one. The phonons' own mesh wasn't refined. At q = (0, 0, 0.5), q = (0, 0.5, 0), q = (0, 0.5, 0.5), q = (0.5, 0, 0), q = (0.5, 0.5, 0) and q = (0.5, 0.5, −0.5) in the reciprocal axes of the cell that is given, where a distortion would double the primitive cell, the phonons are merely interpolated, so an instability there could be missed.", "The Fermi level lies on a narrow peak, where the density of states is 26% above its mean over about 0.2 eV either way. The smeared phonons don't feel that peak, and scattering would wash it out, so λ may be too high."]}, "run_times": {"this_property": ["r²SCAN single point (8 atoms, 40 k-points): 9 s on 4 vCPUs (Intel Xeon 6975P-C).", "r²SCAN relaxation, 2 runs (8 atoms): 77 s (168 k-points, 9 steps) and 89 s (396 k-points, 7 steps) on 4 vCPUs (Intel Xeon).", "r²SCAN DFPT electron–phonon coupling with its ground state, Boltzmann resistivity and Eliashberg equations (8 atoms, 162 k-points, 6-point q-mesh, 3,072-point fine k- and q-mesh): 27 min on 60 vCPUs (Intel Xeon).", "Together these used 28 vCPU-hours."]}}